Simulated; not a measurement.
{"formula": "MnCo4Ga5", "space_group": "P4/mmm", "property": "phonon spectrum", "method": {"name": "harmonic phonons by finite displacements in r²SCAN", "program": "The DFT code for the forces and phonopy 4.13 for the interpolation, with our own scripts for the force constants and sums", "known_error": "In our tests on crystals that r²SCAN makes magnetic metals, the highest optical frequency at Γ, without any longitudinal shift, was typically 4% from the measured one and at worst 19% (12 crystals), but it gave a stable ferromagnet (hcp Co) a large imaginary mode in two programs."}, "notes": ["The force constants are from frozen waves at 12 distinct wavevectors, on a superlattice that is at least 11 Å across.", "The k-mesh stands for a supercell 44 Å across, and not the 48 or more that we aim at in a metal, to keep within our limits on one calculation's memory and time.", "The electrons are smeared by 0.15 eV, which weakens any anomaly that comes from the Fermi surface.", "The sums over the modes are given whether or not the crystal survives to each temperature, and leave out anharmonicity, thermal expansion, the electrons' part and the spins' part.", "The k-points can move a metal's low modes far: in our tests a denser mesh raised one by half in one metal, and made a large imaginary one real in another.", "An instability that the Fermi surface causes between the calculated wavevectors could be missed, as could a weak one to a uniform strain.", "The Debye temperature is that of a Debye spectrum with the same mean frequency, and can lie far from the usual one, which rests on the sound waves.", "The dispersion's lines are in the reciprocal axes of the conventional cell, and run from Γ up to the wave that doubles the primitive cell. A point with * is interpolated, which is least sure for the lowest branches, and can make a real mode imaginary.", "The remaining notes are on the crystal's structure and ground state.", "r²SCAN puts the magnetic metals Cr, Fe and Co too low in energy beside many of their compounds, so one that has been made can seem unstable, most of all where that element is among its competing phases.", "r²SCAN can give a metal moments that are too large, or that the real one lacks, and can choose the wrong order."], "values": {"has_imaginary_modes": false, "highest_frequency_cm-1": 283, "optical_frequencies_at_gamma_cm-1": [74, 74, 81, 81, 109, 127, 138, 138, 145, 145, 184, 184, 194, 194, 208, 210, 221, 221, 229, 229, 240, 240, 240, 240, 254, 256, 258], "frequencies_at_zone_boundary_cm-1": {"Z": [38, 38, 42, 42, 50, 68, 106, 106, 116, 116, 165, 165, 165, 168, 168, 176, 204, 204, 214, 214, 230, 232, 232, 234, 239, 239, 245, 247, 256, 261], "R": [113, 118, 120, 142, 143, 148, 158, 159, 161, 162, 163, 166, 166, 168, 171, 176, 181, 186, 192, 202, 224, 228, 241, 244, 260, 261, 261, 271, 281, 283], "X": [114, 117, 120, 141, 142, 156, 156, 159, 159, 161, 162, 166, 168, 168, 171, 177, 179, 183, 197, 200, 223, 230, 245, 246, 248, 258, 270, 274, 279, 282], "M": [119, 119, 137, 137, 139, 139, 163, 177, 179, 179, 181, 183, 183, 185, 191, 199, 210, 210, 212, 222, 224, 224, 235, 235, 263, 263, 271, 271, 283, 283], "A": [123, 123, 125, 125, 156, 156, 161, 161, 166, 171, 180, 186, 194, 198, 200, 200, 209, 210, 210, 211, 212, 222, 245, 245, 256, 256, 276, 276, 282, 282]}, "dispersion_cm-1": {"(ζ, 0, 0)": {"ζ = 0": [0, 0, 0, 74, 74, 81, 81, 109, 127, 138, 138, 145, 145, 184, 184, 194, 194, 208, 210, 221, 221, 229, 229, 239, 240, 240, 240, 254, 256, 258], "ζ = 1/4": [74, 89, 96, 97, 117, 117, 118, 119, 133, 152, 158, 158, 173, 177, 183, 188, 195, 207, 210, 214, 218, 220, 221, 235, 242, 248, 257, 260, 265, 267], "ζ = 1/2": [114, 117, 120, 141, 142, 156, 156, 159, 159, 161, 162, 166, 168, 168, 171, 177, 179, 183, 197, 200, 223, 230, 245, 246, 248, 258, 270, 274, 279, 282]}, "(ζ, ζ, 0)": {"ζ = 0": [0, 0, 0, 74, 74, 81, 81, 109, 127, 138, 138, 145, 145, 184, 184, 194, 194, 208, 210, 221, 221, 229, 229, 239, 240, 240, 240, 254, 256, 258], "ζ = 1/4": [87, 109, 111, 112, 122, 132, 135, 139, 151, 155, 161, 169, 181, 192, 198, 204, 206, 208, 212, 216, 223, 226, 236, 242, 245, 246, 249, 256, 256, 261], "ζ = 1/2": [119, 119, 137, 137, 139, 139, 163, 177, 179, 179, 181, 183, 183, 185, 191, 199, 210, 210, 212, 222, 224, 224, 235, 235, 263, 263, 271, 271, 283, 283]}, "(0, 0, ζ)": {"ζ = 0": [0, 0, 0, 74, 74, 81, 81, 109, 127, 138, 138, 145, 145, 184, 184, 194, 194, 208, 210, 221, 221, 229, 229, 239, 240, 240, 240, 254, 256, 258], "ζ = 1/4*": [20, 20, 28, 59, 59, 89, 95, 95, 127, 127, 146, 155, 155, 178, 178, 192, 200, 200, 218, 218, 223, 231, 231, 237, 239, 239, 243, 251, 256, 260], "ζ = 1/2": [38, 38, 42, 42, 50, 68, 106, 106, 116, 116, 165, 165, 165, 168, 168, 176, 204, 204, 214, 214, 230, 232, 232, 234, 239, 239, 245, 247, 256, 261]}}, "density_of_states": {"bin_width_cm-1": 20, "percent_of_modes": [0, 0, 1, 1, 3, 6, 10, 12, 12, 13, 10, 9, 15, 8, 0]}, "mean_frequency_cm-1": 188, "mean_frequency_by_element_cm-1": {"Mn": 182, "Co": 193, "Ga": 185}, "debye_temperature_of_the_mean_frequency_K": 360, "widest_gap_cm-1": 0, "zero_point_energy_meV_per_atom": 34.9, "vibrational_free_energy_meV_per_atom": {"50 K": 35, "100 K": 32, "200 K": 17, "298 K": -9, "600 K": -130, "1000 K": -350}, "vibrational_entropy_J_per_K_mol_atoms": {"50 K": 1.6, "100 K": 8.0, "200 K": 20.6, "298 K": 29.5, "600 K": 46.3, "1000 K": 58.9}, "isochoric_heat_capacity_J_per_K_mol_atoms": {"50 K": 4.6, "100 K": 14.1, "200 K": 21.3, "298 K": 23.2, "600 K": 24.5, "1000 K": 24.8}, "isochoric_specific_heat_at_298_K_J_per_g_K": 0.363, "mean_on_site_force_constant_N_per_m": {"Mn": 115, "Co": 140, "Ga": 153}, "rms_displacement_along_one_axis_at_298_K_Å": {"Mn": 0.077, "Co": 0.072, "Ga": 0.069}, "rms_displacement_along_one_axis_at_0_K_Å": {"Mn": 0.043, "Co": 0.041, "Ga": 0.038}, "rms_displacement_by_axis_at_298_K_Å": {"Mn": {"c": 0.07, "perpendicular to c": 0.08}, "Co": {"c": 0.073, "perpendicular to c": 0.071}, "Ga": {"c": 0.068, "perpendicular to c": 0.07}}}, "structure": {"cell": {"a": 2.888, "c": 14.476}, "sites": [["Mn", "1a", 0, 0, 0], ["Co", "2g", 0, 0, 0.2092], ["Co", "2g", 0, 0, 0.4034], ["Ga", "1d", 0.5, 0.5, 0.5], ["Ga", "2h", 0.5, 0.5, 0.1142], ["Ga", "2h", 0.5, 0.5, 0.3069]], "relaxed_in": "r²SCAN", "starting_structure": "a calculated one from the Alexandria database"}, "ground_state": {"method": "r²SCAN", "program": "dft", "energy_above_hull_meV_per_atom": 33, "magnetic_order": "antiferromagnetic"}, "notes_on_the_results": {"notes": ["The zone's boundary is listed only where a wave doubles the cell. The softest mode there has 55% of its kinetic energy on Ga and 45% on Co, and moves the atoms mostly perpendicular to c.", "The spectrum has no gap wider than 6 cm⁻¹.", "The forces are those of its calculated antiferromagnetic order at 0 K."]}, "run_times": {"this_property": ["r²SCAN single point, 47 runs (spin-polarised): from 44 s (20 atoms, 256 k-points) to 22 min (80 atoms, 64 k-points) on 16 vCPUs, summing to 5.9 h.", "r²SCAN single point, 17 runs (80 atoms, 64 k-points, spin-polarised): 4.5 to 19 min each on 32 vCPUs, summing to 3.0 h.", "phonopy, phonon spectrum and thermal properties from given force constants (10 atoms): 2 s on 4 vCPUs (AMD EPYC).", "phonopy, phonon density of states from given force constants (10 atoms): 1 s on 4 vCPUs (AMD EPYC).", "phonopy, phonon dispersion from given force constants (10 atoms): 2 s on 4 vCPUs (AMD EPYC).", "Together these used 191 vCPU-hours."]}}